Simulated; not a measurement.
{"reaction": "[VOF(OH)(H₂O)₃] + e⁻ ⇌ [VF(OH)₃(H₂O)₂]⁻", "what": "Reduction of V(IV) with 1 × fluoride, at a net charge of 0, to V(III), with no proton", "ligand": {"name": "fluoride", "as_a_neutral_molecule": "HF", "SMILES_without_its_movable_protons,_and_with_its_donors_numbered": "[F-:1]"}, "about": "An equilibrium in water at 25 °C and infinite dilution, of the sort that decides what wet etches, cleans and polishes dissolve and keep in solution. A complex here has one central atom, and is given in its lowest form found, with whatever number of bound waters that has. Ions and ligands are crossed to fill series, so many of these species would really precipitate, polymerise or react further, or form too slowly to be seen, and none of that is considered.", "series": ["Reduction of M(IV) with 1 × fluoride, at a net charge of 0, to M(III), with no proton", "Reduction of V(IV) with 1 × L, at a net charge of 0, to V(III), with no proton", "Reduction of V(IV) with n × fluoride, at a net charge of +1 − n, to V(III), with no proton", "Reduction of V(IV) with 1 × fluoride, at a net charge of q, to V(III), with no proton"], "method": {"solvent": "There are two models of the water, both inside a continuum. The fuller one gives each solute 12 explicit outer waters, beyond any that are bound to its centre. The other has no outer waters. The continuum has no hydrogen bonds, and hydrates small or highly charged ions too weakly, so without outer waters a reaction that neutralises charge is often too favourable by many powers of ten.", "structures": "The learned potential OrbMol-v2, with a cheap continuum and corrections from DFT, searched the number of bound waters, the donors, the protons' places, the shape and the conformation. The lowest forms were then relaxed in B3LYP-D4 by PySCF, in C-PCM water with SMD's radii, with def2-SVP on H to F, def2-TZVP on heavier atoms (less the main groups' f functions), and diffuse functions on N, chalcogens and halogens. They were ranked by their free energy in ωB97M-V, the main method, less 8 kJ/mol for each bound water, which is our estimate of its gain from outer waters. The lowest was given outer waters, as were any close second and any likely form with one or two more bound waters, which may last only among outer ones. The lowest of those was then taken, by that method and the potential's vibrations, or by DFT's own where those were in doubt. It's used in every method. The model with no outer waters uses the form from which that cluster was begun, which needn't be its own lowest. Except under its clusters, a species is described below as it is with no outer waters.", "outer_waters": "The learned potential searched about 250 arrangements of the outer waters on that form, and B3LYP-D4 relaxed the whole of the likeliest cluster in which the solute keeps its protons and ligands. Its vibrations are from one-sided differences of DFT's forces, less the potential's estimate of their anharmonic error. A solute X has the chemical potential of X(H₂O)₁₂, less that of (H₂O)₁₂ at a twelfth of the liquid's concentration. One minimum so stands for the liquid's many arrangements. Bound waters may come off as it relaxes, which leaves more than 12 outer ones, and those further ones are subtracted at water's own chemical potential. The solute's conformation isn't searched again among the waters, so it may keep an inner hydrogen bond that they would really open. A free ligand, or an ion with only water's ligands, usually has the mean of two or three independent searches. Any CCSD(T) value with outer waters is ωB97M-V's, plus what CCSD(T) changes in the reaction without them, in which each proton is for this counted as H₃O⁺ less H₂O. There is none if a species has another form among the waters.", "free_energies": "All methods share the terms for nuclear motion: a rigid rotor with B3LYP-D4's unscaled harmonic vibrations, from differences of its forces, with Grimme's free-rotor entropy for modes under about 100 cm⁻¹. Small imaginary wavenumbers, which waters' nearly free turns often give, count as real. The terms include the spin's multiplicity and the symmetry number, which for a complex and its clusters is that of its donors on the nearest ideal polyhedron, halved if it's chiral and its ligand isn't. A linear complex has the whole molecule's, if that is larger. Other forms, conformers and orbital degeneracy aren't counted. Solutes are at 1 mol/L, and water is the pure liquid.", "stand_ins": "So it searched again, with a closed-shell element standing in for the centre, for the forms and outer waters of [VF(OH)₃(H₂O)]⁻. DFT relaxed both results with the real element, and the second was taken if it was clearly lower or a new form.", "energies": "Final energies are single points by PySCF, in the def2-TZVPD basis with density fitting, in SMD's continuum of water at 25 °C, with SMD18's radii for Br and I and at least 2 Å for each metal. Elements past Kr have def2's scalar-relativistic core potentials, and there is no other relativity, no spin–orbit coupling and no counterpoise correction. The second continuum is C-PCM, with 1.2 times the van der Waals radii (1.32 Å for H, and at least 2.4 Å for metals) and no surface tensions. The values in a vacuum are on the same structures. There most ions with two or more negative charges don't bind their last electrons, which only the basis holds in. Open shells are unrestricted. Several fillings of the centre's open shell were tried where its levels lie close.", "water": "With outer waters, a water molecule's chemical potential is the step from (H₂O)₁₂ to (H₂O)₁₃, by the means of about 16 searches of each. Without them, it's that of one molecule in the continuum, at 55.34 mol/L.", "protons": "With outer waters, the proton's chemical potential is calculated, as the step from (H₂O)₁₂ to H⁺(H₂O)₁₂. Without them it isn't calculated: its hydration free energy is −1112.5 kJ/mol, which Tissandier and colleagues derived from measurements (as given by Kelly, Cramer and Truhlar, J. Phys. Chem. B 111, 408).", "electrons": "The electron is at the standard hydrogen electrode, with H₂ gas at 1 bar calculated in the same method.", "properties": "Charges, spins and Wiberg's bond orders are of ωB97M-V's orbitals in SMD, in intrinsic atomic orbitals that are built on the free atoms' Hartree–Fock orbitals. The frontier levels are that calculation's too, where the lowest empty one is often a diffuse state, and the dipole is about the centre of mass.", "tests": "Of 464 species that were searched again with twice the starts, 13 came out over 14 kJ/mol lower with outer waters, which is 2.5 powers of ten in a constant, and 13 as much higher. The largest fall was 25 kJ/mol. Of 925 searches of outer waters on ions that had several, 1 ended over 25 kJ/mol above their middle one, or the lower of two. Such a stray is left out, but wouldn't be noticed in a complex with a ligand, which nearly always has only one. In 189 reactions with no outer waters, ωB97M-V/def2-QZVPPD was 2.9 kJ/mol from the main method on average (4.2% of their free energies' mean size). In 189 reactions with no outer waters, ωB97M-V by Psi4 was 0.9 kJ/mol from the main method on average (1.3% of their free energies' mean size).", "runs": "The runs below include those on rival forms, whose warnings needn't apply to the forms that are used."}, "doubts": ["Some of these results are doubtful; see the notes after them."], "results": [{"model": "with 12 outer waters", "equation": "[VOF(OH)(H₂O)₃] + e⁻ ⇌ [VF(OH)₃(H₂O)₂]⁻", "known_error": "Against 76 potentials that were measured, or follow from measured constants, ωB97M-V's values with 12 outer waters were 0.20 V off on average (34% of their mean size), with a mean error of +0.12. The other methods' average misses were: PBE0-D3(BJ) 0.19, r²SCAN-D4 0.31, CCSD(T) 0.08 (on 12). Between like-charged cases that differ only in the ion or the ligand, the 104 changes were off by 35% of their measured mean size, and 96% of the 83 of 0.2 V or more had the right sign. Within one oxidation state, the 46 changes were off by 14% of their measured mean size, and 100% of the 35 of 0.2 V or more had the right sign. The check of ωB97M-V, whose marks were 0.3 V, 50% and 85%, was passed. For the 5 with this case's charges, the mean error was +0.05, with a standard deviation of 0.33. For the 3 with this ion, the mean error was +0.43. Too few have this ligand to give an error for those.", "scatter": "Independent searches of one solute's outer waters scatter by about 6 kJ/mol, which here is a standard deviation of about 0.08 in the value.", "standard potential against the hydrogen electrode, in V": {"ωB97M-V": 0.05, "PBE0-D3(BJ)": 0.02, "r²SCAN-D4": -0.39}, "agreement": "The 3 methods differ in sign, and span 0.44. They share the structures and the model of the water, whose errors aren't in that spread."}, {"model": "with no outer waters", "equation": "[VOF(OH)(H₂O)₃] + e⁻ ⇌ [VF(OH)₃(H₂O)]⁻ + H₂O", "known_error": "Against 76 potentials that were measured, or follow from measured constants, ωB97M-V's values with no outer waters were 0.47 V off on average (83% of their mean size), with a mean error of +0.43. The other methods' average misses were: PBE0-D3(BJ) 0.36, r²SCAN-D4 0.27, LC-ωPBE-D3(BJ) 0.44, CCSD(T) 0.29 (on 12). Between like-charged cases that differ only in the ion or the ligand, the 104 changes were off by 29% of their measured mean size, and 99% of the 83 of 0.2 V or more had the right sign. Within one oxidation state, the 46 changes were off by 18% of their measured mean size, and 100% of the 35 of 0.2 V or more had the right sign. The check of ωB97M-V, whose marks were 0.3 V, 50% and 85%, was missed. For the 5 with this case's charges, the mean error was +0.32, with a standard deviation of 0.23. For the 3 with this ion, the mean error was +0.51. Too few have this ligand to give an error for those.", "standard potential against the hydrogen electrode, in V": {"ωB97M-V": 0.13, "PBE0-D3(BJ)": -0.08, "r²SCAN-D4": -0.49, "LC-ωPBE-D3(BJ)": -0.01}, "agreement": "The 4 methods differ in sign, and span 0.62, or 477% of ωB97M-V's value. They share the structures and the model of the water, whose errors aren't in that spread.", "in_another_continuum": {"ωB97M-V in C-PCM": 0.13}}], "free_energy's_parts_kJ_per_mol, with H₂ as the reductant": {"ωB97M-V energy in a vacuum": 1331.4, "ωB97M-V SMD solvation": -180.5, "the protons' cited hydration": -1112.5, "B3LYP-D4 nuclear motion, with spin and symmetry": -51.0, "total with no outer waters": -12.6, "ωB97M-V change to the model with outer waters": 7.9, "total with 12 outer waters": -4.7}, "species": [{"species": "[VOF(OH)(H₂O)₃]", "spin": "doublet", "spins_tried": ["doublet"], "ωB97M-V_⟨S²⟩": 0.763, "coordination_number": 6, "shape": "distorted octahedral", "opposite_each_other": ["F and OH", "H₂O and H₂O", "H₂O and O"], "bonds_to_the_centre": [{"donor": "F", "B3LYP-D4_lengths_Å": [1.902], "ωB97M-V_bond_orders": [0.47]}, {"donor": "O", "B3LYP-D4_lengths_Å": [1.602], "ωB97M-V_bond_orders": [1.98]}, {"donor": "OH", "B3LYP-D4_lengths_Å": [1.901], "ωB97M-V_bond_orders": [0.62]}, {"donor": "H₂O", "B3LYP-D4_lengths_Å": [2.082, 2.085, 2.512], "ωB97M-V_bond_orders": [0.31, 0.31, 0.1]}], "ωB97M-V_charges_e": {"V": 1.45, "F": -0.68, "H₂O, on average": 0.14, "OH": -0.58, "O": -0.61}, "ωB97M-V_spin_on_the_centre": 1.09, "most_positive_proton": {"on": "O", "ωB97M-V_charge_e": 0.44, "B3LYP-D4_bond_length_Å": 0.972}, "ωB97M-V_levels_eV": {"highest filled": -9.467, "lowest empty": 0.588}, "ωB97M-V_dipole_D": 10.49, "ωB97M-V_SMD_solvation_energy_kJ_per_mol": -173.5, "B3LYP-D4_zero_point_energy_kJ_per_mol": 241.1, "symmetry_number": 1, "searched": {"relaxations by the learned potential": 132, "constitutions ranked by DFT": 7, "forms that DFT began to relax": 7}, "other_forms": [{"form": "[VOF(OH)(H₂O)₂]", "spin": "doublet", "shape": "trigonal bipyramidal", "donors": {"F": 1, "H₂O": 2, "OH": 1, "O": 1}, "free_energy_above_it_with_no_outer_waters_kJ_per_mol": {"ωB97M-V": -17.0, "PBE0-D3(BJ)": -22.1, "r²SCAN-D4": -16.9, "LC-ωPBE-D3(BJ)": -21.0}}], "B3LYP-D4_harmonic_wavenumbers_cm⁻¹": "90 95 109 129 132 148 152 177 183 197 233 248 281 304 314 346 388 430 446 463 500 545 644 671 853 996 1559 1573 1597 3734 3737 3768 3797 3806 3811 3849", "B3LYP-D4_atoms_Å": "V 0.000 0.000 0.000; F -0.522 -0.993 1.536; O -0.510 1.715 1.071; O -0.413 0.875 -1.636; O -2.502 -0.222 -0.064; O -0.148 -1.776 -1.077; O 1.593 0.085 0.146; H -2.964 0.586 -0.336; H -0.591 -1.718 -1.940; H -1.083 2.357 0.618; H -0.432 1.844 -1.607; H -2.789 -0.382 0.848; H -0.927 1.538 1.931; H -0.564 -2.517 -0.605", "forms_compared_with_outer_waters": {"about": "Each is from its own search, and as DFT left it. Their free energies are by ωB97M-V and the learned potential's vibrations, and are unsure by about 10 kJ/mol. ", "forms": [{"form": "[VOF(OH)(H₂O)₃]", "spin": "doublet", "shape": "octahedral", "donors": {"F": 1, "H₂O": 3, "OH": 1, "O": 1}, "free_energy_kJ_per_mol": 0}, {"form": "[VOF(OH)(H₂O)₂]", "spin": "doublet", "shape": "trigonal bipyramidal", "donors": {"F": 1, "H₂O": 2, "OH": 1, "O": 1}, "free_energy_kJ_per_mol": 4}]}, "its_clusters_with_outer_waters": [{"hydrogen_bonds_given_to_the_outer_waters": 7, "hydrogen_bonds_taken_from_them": 4, "ωB97M-V_charge_on_them_e": 0.22, "B3LYP-D4_bonds_to_the_centre_Å": {"F": [1.968], "O": [1.601], "OH": [1.938], "H₂O": [2.057, 2.06, 2.345]}, "ωB97M-V_chemical_potential_less_that_with_no_outer_waters_kJ_per_mol": -23.9}], "the_first_cluster's_B3LYP-D4_atoms_Å": "V 0.000 0.000 0.000; F -0.079 -0.599 1.873; O 0.989 1.725 0.542; O -0.535 0.894 -1.634; O -1.780 1.238 0.893; O -1.430 -1.413 -0.439; O 1.291 -0.836 -0.444; H -2.208 1.839 0.249; H -1.924 -1.240 -1.286; H 0.544 2.568 0.261; H 0.134 1.502 -2.008; H -2.445 1.058 1.592; H 1.281 1.851 1.488; H -2.087 -1.756 0.224; O -2.480 -0.577 -2.763; H -3.292 -0.105 -2.471; H -1.745 0.061 -2.577; O -3.284 -2.342 1.261; H -3.407 -3.304 1.279; H -2.909 -2.083 2.148; O 0.086 6.253 1.125; H -0.637 6.402 1.755; H 0.112 7.061 0.588; O -2.142 -1.269 3.441; H -1.349 -1.004 2.918; H -2.725 -0.480 3.402; O -2.560 2.656 -1.374; H -3.387 2.144 -1.511; H -1.835 2.011 -1.592; O -5.166 -0.443 0.731; H -6.072 -0.765 0.852; H -4.580 -1.230 0.867; O 1.894 2.094 3.037; H 1.963 1.161 3.361; H 1.229 2.511 3.607; O 1.972 -0.587 3.541; H 1.661 -0.894 4.406; H 1.199 -0.692 2.934; O -0.187 3.977 -0.373; H -1.129 3.805 -0.556; H -0.140 4.810 0.155; O -3.817 0.840 2.751; H -4.469 0.479 2.104; H -4.222 1.628 3.142; O -4.654 0.815 -1.665; H -5.488 0.938 -2.143; H -4.891 0.360 -0.819; O 1.209 3.006 -2.561; H 0.873 3.382 -3.388; H 0.757 3.514 -1.849"}, {"species": "[VF(OH)₃(H₂O)]⁻", "spin": "triplet", "spins_tried": ["triplet"], "ωB97M-V_⟨S²⟩": 2.008, "coordination_number": 5, "shape": "trigonal bipyramidal", "opposite_each_other": ["F and H₂O"], "bonds_to_the_centre": [{"donor": "F", "B3LYP-D4_lengths_Å": [1.962], "ωB97M-V_bond_orders": [0.41]}, {"donor": "OH", "B3LYP-D4_lengths_Å": [1.895, 1.896, 1.896], "ωB97M-V_bond_orders": [0.67, 0.66, 0.66]}, {"donor": "H₂O", "B3LYP-D4_lengths_Å": [2.202], "ωB97M-V_bond_orders": [0.22]}], "ωB97M-V_charges_e": {"V": 1.42, "F": -0.75, "OH, on average": -0.6, "H₂O": 0.12}, "ωB97M-V_spin_on_the_centre": 1.98, "most_positive_proton": {"on": "O", "ωB97M-V_charge_e": 0.429, "B3LYP-D4_bond_length_Å": 0.971}, "ωB97M-V_levels_eV": {"highest filled": -8.067, "lowest empty": 0.784}, "ωB97M-V_dipole_D": 4.64, "ωB97M-V_SMD_solvation_energy_kJ_per_mol": -323.2, "B3LYP-D4_zero_point_energy_kJ_per_mol": 169.6, "symmetry_number": 3, "searched": {"relaxations by the learned potential": 264, "constitutions ranked by DFT": 8, "forms that DFT began to relax": 12}, "other_forms": [{"form": "[VF(OH)₃]⁻", "spin": "triplet", "shape": "tetrahedral", "donors": {"F": 1, "OH": 3}, "free_energy_above_it_with_no_outer_waters_kJ_per_mol": {"ωB97M-V": 17.3, "PBE0-D3(BJ)": 13.1, "r²SCAN-D4": 24.3, "LC-ωPBE-D3(BJ)": 15.4}}], "B3LYP-D4_harmonic_wavenumbers_cm⁻¹": "62 121 125 168 179 184 187 199 288 365 405 414 422 436 540 559 578 588 674 676 684 1582 3753 3781 3782 3784 3825", "B3LYP-D4_atoms_Å": "V 0.000 0.000 0.000; F -1.047 -1.646 0.208; O -0.753 0.812 1.539; O 1.665 -0.900 0.116; O 1.183 1.844 -0.227; O -0.739 0.376 -1.704; H -1.381 -0.293 -1.987; H -1.410 0.253 1.982; H 1.574 -1.857 0.235; H 0.963 2.529 0.424; H 2.140 1.705 -0.133", "forms_compared_with_outer_waters": {"about": "Each is from its own search, and as DFT left it. Their free energies are by ωB97M-V and the learned potential's vibrations, and are unsure by about 10 kJ/mol. ", "forms": [{"form": "[VF(OH)₃(H₂O)₂]⁻", "spin": "triplet", "shape": "octahedral", "donors": {"F": 1, "OH": 3, "H₂O": 2}, "free_energy_kJ_per_mol": 0}, {"form": "[VF(OH)₃(H₂O)]⁻", "spin": "triplet", "shape": "trigonal bipyramidal", "donors": {"F": 1, "OH": 3, "H₂O": 1}, "free_energy_kJ_per_mol": 4}]}, "its_clusters_with_outer_waters": [{"its_form_in_this_cluster": {"form": "[VF(OH)₃(H₂O)₂]⁻", "spin": "triplet", "shape": "octahedral", "donors": {"F": 1, "OH": 3, "H₂O": 2}}, "hydrogen_bonds_given_to_the_outer_waters": 5, "hydrogen_bonds_taken_from_them": 6, "ωB97M-V_charge_on_them_e": -0.28, "B3LYP-D4_bonds_to_the_centre_Å": {"F": [1.971], "OH": [1.957, 1.958, 1.99], "H₂O": [2.153, 2.165]}, "ωB97M-V_chemical_potential_less_that_with_no_outer_waters_kJ_per_mol": -32.1}], "the_first_cluster's_B3LYP-D4_atoms_Å": "V 0.000 0.000 0.000; F 0.169 1.899 -0.500; O -1.877 -0.093 -0.550; O -0.364 0.418 1.877; O -0.232 -2.050 0.614; O 0.670 -0.635 -1.763; O 2.091 0.034 0.562; H -2.156 0.679 -1.078; H 0.099 1.206 2.197; H 0.364 -2.754 0.264; H -0.222 -2.140 1.591; H 1.497 -0.218 -2.043; H 2.688 0.412 -0.131; H 2.461 -0.867 0.771; O 3.080 -2.425 1.112; H 2.719 -2.644 2.006; H 2.585 -3.013 0.503; O 3.652 1.068 -1.434; H 4.372 1.634 -1.116; H 3.013 1.680 -1.881; O -1.074 -0.074 -3.765; H -0.395 -0.218 -3.048; H -1.712 -0.790 -3.588; O 1.948 -3.046 3.549; H 1.079 -2.570 3.542; H 2.420 -2.700 4.321; O -2.460 -2.111 -2.204; H -2.271 -1.387 -1.534; H -3.343 -2.445 -1.990; O 1.634 2.531 -2.538; H 1.027 2.337 -1.772; H 1.741 3.494 -2.544; O 1.372 -4.001 -0.491; H 1.113 -4.903 -0.249; H 0.928 -3.804 -1.363; O -0.397 -1.701 3.393; H -0.394 -0.808 2.925; H -1.340 -1.990 3.415; O 0.169 -3.062 -2.677; H -0.802 -3.019 -2.552; H 0.445 -2.143 -2.382; O -3.713 -0.629 1.261; H -4.503 -0.873 0.758; H -3.010 -0.426 0.568; O -3.066 -2.412 3.201; H -3.134 -3.305 2.830; H -3.315 -1.804 2.456; O -2.488 1.960 -2.571; H -3.399 1.913 -2.898; H -1.997 1.275 -3.090"}], "notes_on_the_results": {"doubts": ["[VOF(OH)(H₂O)₃]: In a cluster with outer waters: It has an imaginary wavenumber of 128i cm⁻¹, which was counted as real, so it may not be a minimum."]}, "run_times": ["a search by a learned potential (OrbMol-v2, with a cheap continuum), with single points and forces by B3LYP-D4 in C-PCM water in PySCF, 2 runs (14 atoms): 195 to 259 s each on 8 vCPUs (AMD EPYC).", "relaxation of the likeliest forms by B3LYP-D4 in C-PCM water, in PySCF, 3 runs (14 atoms): 417 to 494 s each on 8 vCPUs (AMD EPYC, Intel Xeon).", "a search by a learned potential (OrbMol-v2, with a cheap continuum), with single points by B3LYP-D4 in C-PCM water in PySCF (3 atoms): 18 s on 8 vCPUs (AMD EPYC).", "relaxation of the likeliest forms by B3LYP-D4 in C-PCM water, in PySCF (3 atoms): 17 s on 4 vCPUs (AMD EPYC).", "vibrations by B3LYP-D4 in C-PCM water, in PySCF, 5 runs (2 to 11 atoms): 5 to 398 s each on 4 vCPUs (AMD EPYC).", "def2-TZVPD single points in PySCF, in four functionals in SMD water, and in ωB97M-V also in C-PCM and a vacuum, 10 runs (2 to 14 atoms): 5 to 570 s each on 4 vCPUs (AMD EPYC).", "vibrations by B3LYP-D4 in C-PCM water, in PySCF (14 atoms): 226 s on 16 vCPUs (Intel Xeon).", "a search of outer waters by a learned potential (OrbMol-v2, with a cheap continuum), 4 runs (47 to 50 atoms): 661 to 1,024 s each on 32 vCPUs (AMD EPYC, Intel Xeon).", "relaxation with outer waters by B3LYP-D4 in C-PCM water, in PySCF, 6 runs (47 to 50 atoms): 751 to 2,024 s each on 16 vCPUs (AMD EPYC, Intel Xeon).", "def2-TZVPD single points in PySCF, in three functionals in SMD water, 4 runs (47 to 50 atoms): 981 to 1,598 s each on 16 vCPUs (AMD EPYC, Intel Xeon).", "vibrations with outer waters by B3LYP-D4 in C-PCM water, in PySCF, 6 runs (50 atoms): 1,103 to 2,540 s each on 32 vCPUs (AMD EPYC, Intel Xeon).", "a search by a learned potential (OrbMol-v2, with a cheap continuum and a closed-shell stand-in for the centre), with single points and forces by B3LYP-D4 in C-PCM water in PySCF (14 atoms): 168 s on 8 vCPUs (AMD EPYC).", "a search for forms with more bound waters by a learned potential (OrbMol-v2, with a cheap continuum), with single points by B3LYP-D4 in C-PCM water in PySCF (14 atoms): 44 s on 8 vCPUs (AMD EPYC).", "a search of outer waters by a learned potential (OrbMol-v2, with a cheap continuum), with a closed-shell stand-in for the centre, 2 runs (47 to 50 atoms): 598 to 952 s each on 32 vCPUs (Intel Xeon).", "relaxation by B3LYP-D4 in C-PCM water, in PySCF (2 atoms): 17 s on 4 vCPUs (AMD EPYC)."]}